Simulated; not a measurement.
{"compound": "C4H10BCl3O", "formula": "C4H10BCl3O", "g_per_mol": 191.3, "smiles": "CC[O+](CC)[B-](Cl)(Cl)Cl", "crystal": "The start is a measured structure (at 100 K, Weinmann et al., 2006, doi:10.1107/S1600536806047118; COD 2211451). As it's used here, it's in Pbcn and is made of molecules, with 8 C4H10BCl3O in a primitive cell.", "method": "Plane-wave PAW DFT in VASP 6.6.1, at 520 eV, without spin–orbit coupling. rev-vdW-DF2 relaxed the crystal, with its cell and in its starting symmetry unless a mode at Γ proved clearly unstable, and the free molecule. r²SCAN-D4, r²SCAN+rVV10 and, in all but the dearest crystals, PBE0-D4 are single points on those structures. The compound is taken to stay this crystal and to evaporate whole: melting, other crystal forms, the loss of a ligand and decomposition weren't calculated, so a value doesn't show that it can be sublimed. Each molecule is in a cube that keeps it over 9 Å from its images, with a dipole correction. The crystal's k-mesh is 2×2×2 for its energies, in a primitive cell of 11.4×11.7×12.7 Å, and repeats over at least 10.5 Å for its relaxation. PBE0's exact exchange is cut off at 7 Å in both phases. No larger or smaller molecule was tried in the vapour. Every method shares rev-vdW-DF2's harmonic vibrations. The crystal has no thermal expansion or disorder, which overstates the entropy of sublimation and the pressure. The gas is ideal, with one conformer and any mirror image. Above its melting point the real pressure is the liquid's, which is lower. The vibrations come from finite differences, of 0.007 Å in the gas and 0.007 Å in the crystal, in a cell of 152 atoms at one k-point, with Phonopy and no dipole–dipole correction. Imaginary modes count as real, and none as under 8 cm⁻¹. By our own approximation, each group that can turn has a weak further spring, so that its entropy tends to a free rotor's and doesn't grow without limit.", "known_errors": ["In a check against measurements, rev-vdW-DF2 met our marks for enthalpies and temperatures, but missed our mark for changes between like compounds. They're mostly halides, carbonyls, cyclopentadienyls and β-diketonates, with no amide or alkoxide. Some vibrations, single points and gases' shapes were redone after its first scores.", "On 69 measured crystals the enthalpy's mean error was 13% in rev-vdW-DF2, 13% in r²SCAN-D4, 19% in r²SCAN+rVV10 and 11% in PBE0-D4, with biases of +8%, +3%, +17% and +3%. Part of that is the measurements', as two of one compound differ by 13% on average, in the 39 that have several. In rev-vdW-DF2 the change between 92 like pairs was off by 14 kJ/mol (81% of its mean size), with the right sign in 40 of the 53 changes of 10 kJ/mol or more.", "On 29, the kelvins at which a measured pressure is reached were off by 8%, 12%, 8% and 12%, in that order of methods, and the pressures by a mean 1.0, 1.6, 1.0 and 1.7 powers of ten. For the 16 metal-organics, hypothetical packings included, log10 of the calculated pressure over the measured one averaged +1.2, +1.9, +0.1 and +2.4, and 9 M(acac)3's entropies of sublimation were 12 to 20% too high, which r²SCAN+rVV10's high enthalpies offset.", "Hypothetical packings were off by 24% in 25 enthalpies and 15% in 6 temperatures, in rev-vdW-DF2. The worst temperature, ZrBr4's, was off by -44%.", "A second DFT program, our DFT code, repeated 44 early crystals' static energies on the same structures. It differed by a mean 1.5% in r²SCAN+rVV10, but was always lower in rev-vdW-DF2: by 4 to 7% for compounds with carbon, and by up to 18% for halides.", "In small crystals, 680 eV (six tested) or finer grids (five) moved the static energies by 0.6% at most. Another 3 Å on the least vacuum and the mesh's least repeat (eleven) moved them by up to 0.3%, or 2% in SbI3. A larger cell for the vibrations moved six crystals' entropies by up to 1.6%, and their lowest optical modes by up to 7%, but in 39 whose first cell had forces of over 0.04 eV/Å it moved the entropy by up to 6%, and in 17 of those a low mode by 10 to 58%. ", "For a random 30 early molecules of over 35 atoms, a longer search of the gas's shapes, from another seed, gained at most 0.6 kJ/mol (0.3% of the static energy). "], "spin": {"net_unpaired_electrons": "0", "about": "No other spin of the crystal's own molecule was calculated."}, "sublimation": [{"change": "C4H10BCl3O, crystal → C4H10BCl3O, gas", "static_energy_kJ_per_mol": {"rev-vdW-DF2": 100.5, "r²SCAN-D4": 89.3, "r²SCAN+rVV10": 100.7, "PBE0-D4": 87.2, "range": "13.5 kJ/mol, 14% of their mean size"}, "enthalpy_at_298_K_kJ_per_mol": {"rev-vdW-DF2": 95.7, "r²SCAN-D4": 84.5, "r²SCAN+rVV10": 95.9, "PBE0-D4": 82.5, "range": "13.4 kJ/mol, 15% of their mean size"}, "entropy_at_298_K_and_1_bar_J_per_mol_K": 196, "zero_point_change_kJ_per_mol": -2.6}], "vapour_pressure_over_the_crystal": {"°C": [25, 50, 100, 150], "log10_Pa": {"r²SCAN-D4": [0.5, 1.6, 4.8], "r²SCAN+rVV10": [1.8], "PBE0-D4": [0.8, 3.7, 5.0]}, "K_at_which_it_is_133_Pa_(1_Torr)": {"rev-vdW-DF2": 381, "r²SCAN-D4": 336, "r²SCAN+rVV10": 382, "PBE0-D4": 328, "range": "54 K, 15% of their mean size"}}, "parts_of_the_first_static_energy_kJ_per_mol": {"parting_the_rigid_molecules_in_rev-vdW-DF2": 104.4, "their_relaxing_in_the_gas_in_rev-vdW-DF2": -3.9, "the_D4_term_of_r²SCAN-D4": 40.2, "the_D4_term_of_PBE0-D4": 69.7}, "in_rev-vdW-DF2": {"mean_bonds_Å": {"measured": {"B–Cl": 1.83, "B–O": 1.543}, "relaxed_crystal": {"B–Cl": 1.845, "B–O": 1.552}, "gas": {"B–Cl": 1.832, "B–O": 1.601}}, "crystal": {"density_g_per_cm3": 1.506, "short_contacts_between_molecules_Å": {"Cl···Cl": 3.42, "H···H": 2.23, "Cl···H": 2.91}, "lowest_optical_modes_at_Γ_cm-1": "20 22 22 24 28 29 33 38 38 39 40 41", "space_group": "Pbcn", "hall_symbol": "-P 2n 2ab", "cell_Å_and_degrees": [11.365, 11.716, 12.67, 90.0, 90.0, 90.0], "fractional_sites": "Cl 0.6077 0.5678 0.6518; Cl 0.8692 0.5953 0.6831; Cl 0.7747 0.3799 0.5778; O 0.7623 0.5943 0.4879; C 0.8888 0.6995 0.3632; C 0.5895 0.6775 0.3967; C 0.8800 0.5968 0.4343; C 0.6626 0.5715 0.4118; B 0.7541 0.5353 0.5973; H 0.8320 0.6934 0.2931; H 0.9806 0.7051 0.3361; H 0.8680 0.7782 0.4068; H 0.5531 0.7069 0.4723; H 0.5153 0.6560 0.3444; H 0.6401 0.7471 0.3605; H 0.8893 0.5151 0.3922; H 0.9434 0.6011 0.4994; H 0.6124 0.5008 0.4463; H 0.7045 0.5416 0.3387"}, "gas": {"C4H10BCl3O": {"search": "The learned potential OrbMol-v2 relaxed 24 shaken starts, with any groups turned, and no other isomer tried. DFT relaxed the shape that it has in the crystal's start, and the potential's lowest. They ended within 0.3 kJ/mol.", "dipole_D": 6.7, "symmetry_within_0.3_Å": {"symmetry_number": 1, "is_chiral": true}, "lowest_modes_cm-1": "59 82 97 122 175 190 211 217 249 261 269 321", "structure_Å": "Cl 1.602 -1.019 -0.657; Cl -1.394 -1.089 -1.204; Cl -0.372 -1.304 1.654; O -0.181 0.964 0.108; C -1.277 2.556 -1.401; C 1.707 1.628 1.606; C -0.025 1.752 -1.141; C 0.221 1.694 1.335; B -0.077 -0.628 -0.015; H -2.141 1.889 -1.516; H -1.146 3.126 -2.333; H -1.484 3.276 -0.595; H 2.028 0.598 1.804; H 1.918 2.241 2.496; H 2.301 2.027 0.771; H 0.165 1.012 -1.926; H 0.874 2.371 -1.014; H -0.369 1.234 2.134; H -0.134 2.721 1.171"}}}, "run_times": ["r²SCAN single point on a molecule, to choose its spin, in VASP (19 atoms): 40 s on 16 vCPUs (AMD EPYC).", "rev-vdW-DF2 relaxation of a crystal and its cell in VASP (152 atoms): 385 s on 16 vCPUs (AMD EPYC).", "rev-vdW-DF2 force constants of a crystal by finite differences in VASP, 2 runs (152 atoms): 2,797 to 2,887 s each on 16 vCPUs (AMD EPYC).", "phonons and free energies from the force constants, in Phonopy (152 atoms): 7 s on 4 vCPUs (Intel Xeon).", "single points on a crystal, up to r²SCAN+rVV10, in VASP (152 atoms): 450 s on 16 vCPUs (AMD EPYC).", "single points on a crystal, up to PBE0, in VASP (152 atoms): 4,267 s on 16 vCPUs (AMD EPYC).", "rev-vdW-DF2 single point on a molecule in its crystal's shape, in VASP (19 atoms): 71 s on 16 vCPUs (Intel Xeon).", "a search of a molecule's shapes, with the learned potential OrbMol-v2 (19 atoms): 32 s on 8 vCPUs (AMD EPYC).", "rev-vdW-DF2 relaxation of a molecule in VASP, 2 runs (19 atoms): 160 to 258 s each on 16 vCPUs (AMD EPYC).", "rev-vdW-DF2 force constants of a molecule by finite differences in VASP, 2 runs (19 atoms): 1,773 to 1,847 s each on 16 vCPUs (AMD EPYC).", "single points on a molecule, up to r²SCAN+rVV10, in VASP (19 atoms): 212 s on 16 vCPUs (AMD EPYC).", "single points on a molecule, up to PBE0, in VASP (19 atoms): 158 s on 16 vCPUs (AMD EPYC)."]}